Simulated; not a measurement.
{"formula": "C3H9Al3NO14P3", "space_group": "Cc", "property": "relaxed structure and formation energy", "method": {"name": "r²SCAN+rVV10", "program": "dft", "known_error": "On molecular and organic crystals with hydrogen in our tests, none with a Hubbard U, it put 14 formation energies 0.1 eV per atom below their measured enthalpies, and made volumes 5% too small, on average. Its competing phases and elements may have used any of our builds. Put on one zero, their energies agreed within 0.13 meV per atom in nine of ten, but about one magnetic run in fifty ended in another state."}, "notes": ["The hull is built from a list of measured and predicted phases of these elements, in the same method. Most of those were relaxed by a learned potential and then loosely by DFT, which in a few left the potential's cell as it was.", "The formation energy leaves out zero-point energy, which matters with so much hydrogen.", "An organic compound can lie far above the hull and still keep, since its bonds change only over high barriers.", "The groups are judged by their atoms' distances, and leave out bonds to metals.", "A label such as H1 counts that element's sites, in the structure's order.", "The formation energy is relative to N₂ molecules, H₂ molecules, fcc Al, graphite, black P (measured enthalpies usually start from red P or else from white P, which lies higher) and O₂ molecules.", "Our list of phases has no other structure of this formula, so none was compared.", "The gap in r²SCAN+rVV10 is typically 20 to 30% too narrow, by our tests."], "structure": {"cell": {"a": 12.875, "b": 12.449, "c": 8.555, "beta": 95.66}, "sites": [["N", "4a", 0.0021, 0.2458, -0.0043], ["H", "4a", 0.0227, 0.1132, 0.851], ["H", "4a", 0.0242, 0.2403, 0.7571], ["H", "4a", 0.0706, 0.4493, 0.7409], ["H", "4a", 0.1333, 0.2001, 0.8862], ["H", "4a", 0.1448, 0.2787, 0.1116], ["H", "4a", 0.3555, 0.3282, 0.478], ["H", "4a", 0.3632, 0.2042, 0.5807], ["H", "4a", 0.3622, 0.208, 0.371], ["H", "4a", 0.4683, 0.0299, 0.3236], ["Al", "4a", 0.1001, 0.3912, 0.4175], ["Al", "4a", 0.2339, 0.0226, 0.2135], ["Al", "4a", 0.367, 0.3661, 0.9121], ["C", "4a", 0.0486, 0.1966, 0.8654], ["C", "4a", 0.0606, 0.2871, 0.1154], ["C", "4a", 0.3889, 0.2478, 0.4815], ["P", "4a", 0.1149, 0.1398, 0.4662], ["P", "4a", 0.2512, 0.4836, 0.1788], ["P", "4a", 0.3608, 0.1259, 0.9602], ["O", "4a", -0.0017, 0.1223, 0.4768], ["O", "4a", 0.0238, 0.3334, 0.2285], ["O", "4a", 0.044, 0.468, 0.8419], ["O", "4a", 0.1453, 0.2562, 0.4781], ["O", "4a", 0.1422, 0.0906, 0.3101], ["O", "4a", 0.1589, 0.4517, 0.6031], ["O", "4a", 0.1747, 0.0786, 0.6017], ["O", "4a", 0.216, 0.4178, 0.3132], ["O", "4a", 0.2951, 0.1148, 0.1002], ["O", "4a", 0.2936, 0.4082, 0.059], ["O", "4a", 0.3407, 0.4405, 0.741], ["O", "4a", 0.3302, 0.2319, 0.8771], ["O", "4a", 0.3329, 0.0318, 0.8452], ["O", "4a", 0.4755, 0.1207, 0.0164]], "relaxed_in": "r²SCAN+rVV10", "before_relaxation": {"source": "a calculated one from the Materials Project", "space_group": "Cc", "cell": {"a": 13.16, "b": 12.639, "c": 8.781, "beta": 95.83}, "sites": [["N", "4a", 0, 0.243, 0], ["H", "4a", 0.0102, 0.1158, 0.8485], ["H", "4a", 0.0291, 0.2434, 0.7684], ["H", "4a", 0.0649, 0.4473, 0.7311], ["H", "4a", 0.127, 0.1871, 0.8987], ["H", "4a", 0.141, 0.2755, 0.113], ["H", "4a", 0.3539, 0.3194, 0.4381], ["H", "4a", 0.3642, 0.2331, 0.6001], ["H", "4a", 0.3652, 0.1806, 0.4113], ["H", "4a", 0.4649, 0.0247, 0.3105], ["Al", "4a", 0.0999, 0.3919, 0.412], ["Al", "4a", 0.2358, 0.0198, 0.2112], ["Al", "4a", 0.369, 0.367, 0.9223], ["C", "4a", 0.0442, 0.1943, 0.8716], ["C", "4a", 0.0582, 0.2847, 0.116], ["C", "4a", 0.3892, 0.2471, 0.4872], ["P", "4a", 0.1167, 0.1393, 0.4619], ["P", "4a", 0.2506, 0.4866, 0.1796], ["P", "4a", 0.3634, 0.1241, 0.9611], ["O", "4a", 0.0011, 0.1188, 0.4575], ["O", "4a", 0.0227, 0.3324, 0.2265], ["O", "4a", 0.0396, 0.4681, 0.8298], ["O", "4a", 0.1423, 0.256, 0.4785], ["O", "4a", 0.1535, 0.0945, 0.312], ["O", "4a", 0.1615, 0.4534, 0.5916], ["O", "4a", 0.1694, 0.0759, 0.5987], ["O", "4a", 0.2103, 0.4173, 0.3031], ["O", "4a", 0.302, 0.1058, 0.0998], ["O", "4a", 0.3079, 0.4151, 0.0744], ["O", "4a", 0.3304, 0.434, 0.7536], ["O", "4a", 0.3322, 0.2333, 0.8936], ["O", "4a", 0.3331, 0.0366, 0.8395], ["O", "4a", 0.4775, 0.1162, 0.01]]}}, "values": {"formation_energy_eV_per_atom": -1.8, "energy_above_hull_meV_per_atom": 67, "cohesive_energy_eV_per_atom": 5.15, "band_gap_eV": 5.47, "gap_is_direct": false, "least_direct_gap_eV": 5.48, "density_g_per_cm3": 2.22, "volume_Å3_per_atom": 10.34, "magnetic_order": "none", "covalent_groups_of_non_metals_per_formula_unit": {"C3H7NO": 1, "H2O": 1, "PO4": 3}, "dimensions_of_bonding": 3, "is_polar": true, "nearest_neighbours_Å": {"H–O": 0.97, "H–C": 1.09, "C–O": 1.26, "N–C": 1.31, "P–O": 1.5, "Al–O": 1.71}, "neighbours": {"N": "3 C (1 at 1.31 and 2 at 1.45 Å)", "H1, H2, H4, H5, H6, H7 and H8": "1 C at 1.09 Å", "H3": "1 O at 0.99 Å, facing 1 O at 1.72 Å (O–H···O 155°)", "H9": "1 O at 0.97 Å, facing 1 O at 1.93 Å (O–H···O 154°)", "Al1": "6 O at 1.84 to 1.98 Å [AlO₆ octahedron, angles 85 to 93°]", "Al2 and Al3": "4 O at 1.71 to 1.76 Å [AlO₄ tetrahedron, angles 105 to 112°]", "C1 and C3": "3 H at 1.09 Å and 1 N at 1.45 Å", "C2": "1 H at 1.09 Å, 1 O at 1.26 Å and 1 N at 1.31 Å (O–C–N 123°)", "P1, P2 and P3": "4 O at 1.50 to 1.55 Å", "O1, O4, O5, O6, O7, O8, O9, O10, O11, O12, O13 and O14": "1 P at 1.50 to 1.55 Å and 1 Al at 1.71 to 1.89 Å (P–O–Al 133 to 162°)", "O2": "1 C at 1.26 Å and 1 Al at 1.95 Å (C–O–Al 128°)", "O3": "2 H at 0.97 and 0.99 Å (107° apart) and 1 Al at 1.98 Å"}, "lowest_mixture_of_other_formulas": [{"formula": "(NH4)3Al2(PO4)3", "space_group": "C2/c", "share_of_atoms": 0.323, "formation_energy_eV_per_atom": -1.709, "structure_is_from": "the Materials Project"}, {"formula": "Al4(PO4)3(OH)3", "space_group": "C2/c", "share_of_atoms": 0.253, "formation_energy_eV_per_atom": -2.642, "structure_is_from": "the Materials Project"}, {"formula": "AlPO4·2H2O", "space_group": "Pbca", "share_of_atoms": 0.182, "formation_energy_eV_per_atom": -2.01}, {"formula": "AlPO4", "space_group": "P3_221", "share_of_atoms": 0.091, "formation_energy_eV_per_atom": -2.888, "structure_is_from": "the Materials Project"}, {"formula": "CH4", "space_group": "I-43m", "share_of_atoms": 0.076, "formation_energy_eV_per_atom": -0.258, "structure_is_from": "the Materials Project"}, {"formula": "C", "share_of_atoms": 0.076}], "energy_above_that_mixture_meV_per_atom": 67}, "measured": ["Measured: volume 10.52 Å³/atom (diffraction)."], "notes_on_the_results": {"notes": ["DFT reaches this structure both by itself and after a learned potential has taken the relaxation's first steps. No distortion of lower symmetry was looked for, except any that an order of spins or orbitals brings, so the crystal may be unstable against one.", "Through its 6 O, Al1 shares corners with 4 P. Through their 4 O, Al2 and Al3 each share corners with 4 P. Through its 4 O, each P shares corners with 4 Al. That count leaves out N and C.", "No moments survive from a start with parallel spins.", "The band gap is indirect, from Γ to a point near k = (0, 0.56, 0). At their nearest, the two edges' k-points lie 0.28 Å⁻¹ apart. The least direct gap lies at the zone-boundary point k = (1, 0, 0). Here k is in the reciprocal axes of the conventional cell."]}, "run_times": {"relaxation_and_ground_state": ["The learned potential PET-MAD, first guess at the structure, which DFT may not use (66 atoms): 49 s on 4 vCPUs (AMD EPYC).", "r²SCAN+rVV10 single point, 3 runs (66 atoms): from 23 s (60 k-points) to 29 s (18 k-points, spin-polarised) on 16 vCPUs (AMD EPYC), summing to 80 s.", "r²SCAN+rVV10 relaxation, 2 runs (66 atoms): 26 s (12 k-points, 10 steps) and 42 s (18 k-points, 11 steps) on 16 vCPUs (AMD EPYC).", "r²SCAN+rVV10 single point with band energies, 2 runs (66 atoms, 18 k-points): 36 s (bands at 20 k-points) and 40 s (bands at 45 k-points) on 16 vCPUs (AMD EPYC).", "Together these used 63 vCPU-minutes."]}}